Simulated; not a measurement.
{"formula": "CuSbS2", "space_group": "Pnma", "property": "relaxed structure and ground state", "method": {"name": "r²SCAN", "program": "VASP 6.6.1", "in_general": "The crystal is relaxed with density functional theory in VASP, a plane-wave PAW code, using r²SCAN, a meta-GGA functional, with spin. DFT starts from a learned potential's guess (PET-MAD or PET-OMat) where that lies near the starting structure, and from the starting structure too where the guess goes far. A few collinear magnetic orders are tried wherever a moment survives, and the relaxation keeps the starting symmetry unless such an order lowers it. All this is at 0 K, for perfectly ordered crystals, without zero-point energy, spin–orbit coupling, a Hubbard U or long-range dispersion forces. VASP gives the energies, forces and stresses, and our own optimiser moves the atoms and the cell, with the stress corrected for the finite cutoff."}, "values": {"volume_Å3_per_atom": 21.0, "density_g_per_cm3": 4.93, "formation_energy_eV_per_atom": -0.322, "cohesive_energy_eV_per_atom": 3.39, "band_gap_eV": 0.96, "least_direct_gap_eV": 0.98, "magnetic_order": "none"}, "structure": {"cell": {"a": 6.084, "b": 3.794, "c": 14.554}, "sites": [["Cu", "4c", 0.2467, 0.25, 0.1736], ["Sb", "4c", 0.2702, 0.25, 0.9338], ["S", "4c", 0.1215, 0.25, 0.3218], ["S", "4c", 0.3773, 0.25, 0.5999]], "relaxed_in": "r²SCAN", "starting_structure": "a measured one from the Crystallography Open Database", "before_relaxation": {"space_group": "Pnma", "cell": {"a": 6.016, "b": 3.797, "c": 14.499}, "sites": [["Cu", "4c", 0.2463, 0.25, 0.1721], ["Sb", "4c", 0.2755, 0.25, 0.9364], ["S", "4c", 0.131, 0.25, 0.3213], ["S", "4c", 0.376, 0.25, 0.596]]}}, "measured": ["Measured at an unlisted temperature: a = 6.016 Å, b = 3.797 Å and c = 14.499 Å (Razmara et al., Mineralogical Magazine, 1997; COD 9009503). The relaxed volume is 1.4% larger. In the measured cell, the relaxed fractional coordinates put every atom within 0.06 Å of its measured place."], "notes_on_the_results": {"notes": ["Relaxed CuSbS₂: space group Pnma, 16 atoms in the primitive cell, 21.00 Å³ per atom, 4.93 g/cm³", "Neighbours: Cu has 4 S (1 at 2.28, 1 at 2.29 and 2 at 2.31 Å) [CuS₄ tetrahedron]. Sb has 5 S (1 at 2.44, 2 at 2.59 and 2 at 3.20 Å) [SbS₃ trigonal pyramid; 1 more S at 3.73 Å]. S1 has 2 Cu at 2.28 and 2.29 Å (111° apart) and 2 Sb at 2.59 Å. S2 has 2 Cu at 2.31 Å and 3 Sb (1 at 2.44 and 2 at 3.20 Å). The shortest Cu–Sb distance is 3.49 Å, Cu–Cu 3.77 Å and Sb–Sb 3.79 Å.", "The strongest bonds, judged by their lengths, form layers, and the shortest contact between those is Sb–S at 3.20 Å.", "Formation energy: −0.322 eV per atom, from fcc Cu (space group Fm-3m), rhombohedral Sb (space group R-3m) and orthorhombic S₈ (space group Fddd).", "Magnetism: no moments survive from a start with parallel spins.", "Band gap (r²SCAN): 0.96 eV, indirect, from Γ to a point near k = (0.14, 0, 0). At their nearest, the two edges' k-points lie 0.15 Å⁻¹ apart. The least direct gap is 0.98 eV, at a point near k = (0.14, 0, 0). Here k is in the reciprocal axes of the conventional cell."]}, "run_times": {"this_calculation": ["VASP, r²SCAN single point (16 atoms, 16 k-points, spin-polarised, light settings): 4.9 min on 4 vCPUs (AMD EPYC).", "The learned potential PET-OMat, finite-difference Hessian to precondition DFT's relaxation, 2 runs (16 atoms): 8 to 14 s each on 4 vCPUs (AMD EPYC).", "VASP, r²SCAN relaxation, 2 runs (16 atoms): 9.2 min (72 k-points, 3 steps) and 12 min (30 k-points, 6 steps) on 16 vCPUs (AMD EPYC).", "VASP, r²SCAN single point with band energies (16 atoms, 24 k-points, bands at 97 k-points): 7.7 min on 16 vCPUs (Intel Xeon).", "Together these used 8.1 vCPU-hours."]}}